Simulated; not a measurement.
{"title": "A matched pair for the selective deposition of Ru: Ru(EtCp)₂, with SiMe₃(NMe₂) as the inhibitor, on Ta(110) and on SiOCH", "precursor": "Ru(EtCp)₂ [bis(ethylcyclopentadienyl)ruthenium]", "inhibitor": "SiMe₃(NMe₂) [(dimethylamino)trimethylsilane]", "co-reactant": "H₂ [hydrogen]", "series": ["Selective deposition: Ru(EtCp)₂ [bis(ethylcyclopentadienyl)ruthenium], after SiMe₃(NMe₂) [(dimethylamino)trimethylsilane], on two surfaces. The first is each member in turn, and the second is methylated amorphous SiO₂ (a model of SiOCH), with 2.8 Si–CH₃ and 1.4 OH per nm²"], "method": "Plane-wave PAW DFT, on periodic slabs. Learned potentials quenched any glass and proposed the poses and paths, and r²SCAN+rVV10 refined the lowest, so it gives the structures, bond lengths and charges. The other functionals' energies are single points on those structures, with hybrids only where the slab has a gap. A lower pose or path may exist, and only a few sorts of first reaction were searched. On a layer those were up to three sorts at what is left of the surface, and one attack on the inhibitor.", "known_errors": "Such calculations failed our test of whether they predict a measured selectivity. A kinetic rule, which we fixed beforehand, turned their energies into a call of growth on one surface, on the other, or with no selectivity. It was right for 22 of 50 published cases (44%), where always saying “no selectivity” is right for 25. Of the 25 selective cases it got 6 and had 3 backwards, and it called 9 of the other 25 selective. Where all the functionals agreed it was right for 19 of 38. On 24 further cases it got 11, as does that same guess. This tests the slabs, the energies and that rule together, and says nothing of any one energy's accuracy. The simpler comparisons of rates that are given here weren't tested themselves, and neither they nor the methods' agreement should be read as a forecast of whether or where a film grows. Each surface is one small, ideal patch, which is taken to stay as it is. A rate is that of the most reactive site that was found, however scarce, so a face with few such sites can seem as reactive as one with many. Steps, grain boundaries, dirt, later reactions, the precursor's decomposition in the gas and the growth of nuclei are left out, so a ratio of first steps' rates isn't a film's selectivity. This method's transition states missed our check against measurements: r²SCAN+rVV10 put 18 of 19, mostly of small molecules on silicon and metals, lower against the gas than experiments do, and was off by 0.38 eV on average (76% of their mean size, or 3.7 decades in a rate at 250 °C), and rev-vdW-DF2 by 0.30 eV (59%). A second check judged r²SCAN+rVV10's mean errors by pass marks that we fixed beforehand. Its measurements are mostly of small molecules, and its desorptions mostly of weakly bound ones, near 200 K. The 55 free-energy barriers to desorption from metals were 22% off, mostly too high, which passes, but is no better than guessing one value for all (rev-vdW-DF2 was 30% off, mostly too low, and misses). Without Au and Ag r²SCAN+rVV10's error is 32%, which would miss. The 31 on bare oxides and graphite were 18% off, which passes (rev-vdW-DF2 was 29% off, and misses). The 20 prefactors of desorption were 1.5 decades off, mostly too high, which only just passes, but is no better than guessing one value for all. The 16 free-energy barriers to a first reaction on metals were 26% off, mostly too low, which misses (rev-vdW-DF2 was 26% off, mostly too low, and misses). The 14 free-energy barriers to a layer's decomposition on metals were 51% off, mostly too high, which misses, and is no better than guessing one value for all (rev-vdW-DF2 was 50% off, and misses). The worst was four times too high, in a perfect layer that left its fragments no free site, and 3 more layers gave no value. The 10 chances that a precursor reacts at a collision were 4.2 decades off, too high in 8, which misses, and is no better than guessing one value for all (rev-vdW-DF2 was 4.0 decades off, too high in 8, and misses). About half of those references are our estimates from the dose that saturates a face, whereas the calculation is for its best site. The 12 chances that H₂ or CH₄ reacts at a collision with a metal were 1.6 decades off, too high in 12, which passes (rev-vdW-DF2 was 1.0 decades off, too high in 10, and passes). The 43 full layers' densities were 27% off, which misses. On metals the outcome was right for 42 of 43 molecules that react on heating, and 18 of 27 that leave whole, which misses. Another 5 of its slowest cases hadn't ended. No rate was checked for a precursor of Mo, Ru or Hf, on a native oxide, or for any precursor on a layer. The SiOCH slab may not be in its lowest form. ", "definitions": "Energies are electronic ones, in eV, with no zero-point term. A binding energy, a top and a reaction energy count from the surface and the molecule apart, and are negative where they lie lower. A reaction's top is its highest saddle, or what stands in for one, and its products may lie higher still. Its barrier is that top above the whole molecule's bound state, as it's given. No barrier was searched between that state and the gas or a path's start, so the desorption barrier is taken as the binding's size. A reaction's values are those of the site where its path was followed, and its product may lie lower at another. A table of the fastest reaction's rates takes each method's own fastest at each temperature. But on a layer each reaction's way in from the gas was followed too, and gives the top where it's the harder step. A layer's loss counts from the intact layer, with any co-reactant apart. It's that of one of the better-held molecules, so a weaker one may go sooner, and the last ones later. A method that has no value for it is given r²SCAN+rVV10's in the fates. Those and the uptakes are a freshly dosed layer's, before any co-reactant. A star marks what is bound to the surface, and ·H a molecule or ligand that has taken up a hydrogen.", "rates": {"about": "Rates are by transition-state theory, from each named method's energies on r²SCAN+rVV10's structures, with a value for each temperature. The spread is the range of the methods' logarithms. rev-vdW-DF2 and optB88-vdW are close kin, so their agreement shows little. Gases are ideal, with their translation, rigid rotation, symmetry number and spin. Calculated vibrations are r²SCAN+rVV10's harmonic ones, of the whole molecule and of the surface's light atoms that it engages. A small imaginary one counts as real, and any under 50 cm⁻¹ is raised to that. Estimated vibrations come from a rule of ours, which turns a gas's rigid motions into soft vibrations and is fitted to calculated ones, so their prefactors are only typical ones. On 919 calculated states, most of them outside that fit, it misses the free energy's thermal part by 12% on average (about 13-fold in a rate at 280 °C), and by far more with bulky ligands, so it's shifted to match a like calculated state where there is one. For a bulky precursor that is bonded or reacting on an insulator's layer, that shift instead comes from fits of ours to how tightly its structure is held, made on about 4,000 calculated states. With each face left out in turn, they miss those states' thermal part by 5% on average (about threefold in a rate at 250 °C). They're less sure in the most crowded states, and at a top that is no saddle. On a conductor's layer the same fits are used, and are less sure, since they were made on insulators. They're corrected there by half of their mean miss on the clean face, for that precursor or else for others. Every site is taken to cover 0.2 nm², to match the calculated one, to ignore its neighbours and to trap each molecule that strikes it while it's empty. Desorption follows from that by detailed balance. “At once” marks a constant over kT/h, about 10¹³ s⁻¹, where this theory fails and no spread is given. A reaction's rate is how fast an unreacted site is converted for good, if that were its only reaction. A product can fall back until its by-product leaves, or until a further step uses it up, which is assumed to take a second. Only the time that a site spends unreacted is counted, so a rate can exceed that step's. A layer's group that leaves as a molecule counts as lost only once it's in the gas. An H atom that splits off an arriving molecule on a metal is assumed not to return. The rate includes the wait for a molecule, so it can't exceed the collisions, and methods that all reach that limit may still differ on the barrier. Tunnelling, other conformers and a weakly bound molecule's free gliding are left out, so the spread isn't the whole error. These are single steps on an ideal face, and not rates of growth.", "celsius": [150, 250, 350], "pressures_Pa": {"precursor": 10, "inhibitor": 100, "co-reactant": 100}}, "surfaces": {"Ta(110)": {"is": "bare Ta(110)", "work_function_eV": {"r²SCAN+rVV10": 4.98}}, "SiOCH": {"is": "methylated amorphous SiO₂ (a model of SiOCH), with 2.8 Si–CH₃ and 1.4 OH per nm²", "note": "This is one patch of 1.5 nm² of one glass, whose sites differ from each other and from other patches'. It has strained small rings, and hollows about 5 Å deep. Its methyls are all on top, where a real low-k film also has them inside, and often pores.", "slab's_band_edges_from_the_vacuum_eV": {"r²SCAN+rVV10": {"highest_filled": -7.73, "lowest_empty": -1.43}, "HSE06-D3(BJ)": {"highest_filled": -8.57, "lowest_empty": -1.24}}}}, "precursor_on_the_clean_surfaces": {"Ta(110)": {"cell": "1.23 nm², 64 atoms before the gas, 3×3 k-points and 510 eV", "doubts": ["Some of these results are doubtful; see the notes after them."], "whole_molecule": {"held_by": "3 bonds between its Ru and the face's Ta and 10 bonds between its C and the face's Ta", "shortest_distances_Å": {"its Ru to the face's Ta": 2.58, "its C to the face's Ta": 2.22}, "its_most_stretched_bond": "Ru–C, by 110%", "bader_charge_of_the_bound_molecule_e": -2.65, "binding_energy_eV": {"r²SCAN+rVV10": -4.72, "rev-vdW-DF2": -3.91, "optB88-vdW": -3.8, "spread": "0.92 eV (19%)"}, "vibrations": "calculated", "desorption": {"log10_prefactor_per_second_at_250_C": 18.8, "log10_rate_constant_per_second": {"r²SCAN+rVV10": [-38.7, -27.7, -20.2], "rev-vdW-DF2": [-29.0, -19.8, -13.6], "optB88-vdW": [-27.7, -18.8, -12.8], "spread": [11.0, 8.9, 7.4]}}}, "fastest_reaction_by_r²SCAN+rVV10_at_250_C": {"equation": "Ru(EtCp)₂ → Ru(EtCp)* + EtCp*", "doubts": ["Some of these results are doubtful; see the notes after them."], "sort": "scission of its Ru–EtCp bond", "lengths_at_its_top_Å": {"Ru–C, parting": 3.57}, "bader_charge_of_the_gas's_atoms_at_its_end_e": -2.75, "barrier_eV": {"r²SCAN+rVV10": 0.82, "rev-vdW-DF2": 0.73, "optB88-vdW": 0.61, "spread": "0.21 eV (26%)"}, "reaction_energy_eV": {"r²SCAN+rVV10": -5.47, "rev-vdW-DF2": -4.65, "optB88-vdW": -4.67, "spread": "0.82 eV (15%)"}, "vibrations": "calculated", "log10_prefactor_per_second_at_250_C": 13.9, "notes_on_the_results": {"doubts": ["One of its bonds parts where no saddle was located, so its saddle is that of another stage."]}}, "log10_rate_of_the_fastest_reaction_per_site_per_second": {"r²SCAN+rVV10": [3.7, 4.1, 4.1], "rev-vdW-DF2": [4.1, 4.1, 4.1], "optB88-vdW": [4.2, 4.1, 4.1], "spread": [0.5, 0.0, 0.0]}, "other_reactions": [{"equation": "Ru(EtCp)₂ → C₁₄H₁₇Ru* + H*, by C–H scission", "r²SCAN+rVV10": {"reaction_energy_eV": -4.95}}], "notes_on_the_results": {"doubts": ["The bound molecule has a bond far longer than in the gas (Ru–C, by 110%), so it's only loosely called whole. Its binding, and the barriers that count from it, are those of a molecule that has already opened or partly come apart."]}}, "SiOCH": {"cell": "1.45 nm², 109 atoms before the gas, 1×1 k-points and 540 eV", "whole_molecule": {"held_by": "no bond or hydrogen bond, going by distances", "shortest_distances_Å": {"its C to the face's H": 2.1}, "bader_charge_of_the_bound_molecule_e": 0.03, "binding_energy_eV": {"r²SCAN+rVV10": -0.84, "rev-vdW-DF2": -0.77, "optB88-vdW": -1.1, "HSE06-D3(BJ)": -0.97, "ωB97M-V": -0.9, "spread": "0.33 eV (39%)"}, "vibrations": "calculated", "desorption": {"log10_prefactor_per_second_at_250_C": 17.3, "log10_rate_constant_per_second": {"r²SCAN+rVV10": [8.6, 10.3, 11.4], "rev-vdW-DF2": [9.3, 10.9, 11.9], "optB88-vdW": [5.5, 7.8, 9.3], "HSE06-D3(BJ)": [7.0, 9.0, 10.3], "ωB97M-V": [7.8, 9.6, 10.8], "spread": [3.8, 3.1, 2.6]}}}, "fastest_reaction_by_r²SCAN+rVV10_at_250_C": {"equation": "O–H* + Ru(EtCp)₂ → O–Ru(EtCp)* + EtCpH", "doubts": ["Some of these results are doubtful; see the notes after them."], "sort": "exchange of its EtCp with the face's O–H", "lengths_at_its_top_Å": {"O–H, parting": 1.24, "H–C, forming": 1.35, "Ru–O, forming": 2.17}, "barrier_eV": {"r²SCAN+rVV10": 2.02, "rev-vdW-DF2": 1.98, "optB88-vdW": 1.91, "HSE06-D3(BJ)": 2.21, "ωB97M-V": 2.35, "spread": "0.44 eV (22%)"}, "reaction_energy_with_the_by_product_in_the_gas_eV": {"r²SCAN+rVV10": 1.98, "rev-vdW-DF2": 1.89, "optB88-vdW": 1.57, "HSE06-D3(BJ)": 1.96, "ωB97M-V": 2.02, "spread": "0.45 eV (23%)"}, "desorption_barrier_of_the_by_product_eV": {"r²SCAN+rVV10": 1.73, "rev-vdW-DF2": 1.62, "optB88-vdW": 1.71, "HSE06-D3(BJ)": 1.57, "ωB97M-V": 1.57, "spread": "0.16 eV (9%)"}, "vibrations": "calculated", "log10_prefactor_per_second_at_250_C": 12.2, "notes_on_the_results": {"doubts": ["A stretch of its way has no located saddle, and a higher one may lie there."]}}, "log10_rate_of_the_fastest_reaction_per_site_per_second": {"r²SCAN+rVV10": [-18.6, -14.5, -11.5], "rev-vdW-DF2": [-17.8, -13.6, -10.9], "optB88-vdW": [-13.9, -10.6, -8.3], "HSE06-D3(BJ)": [-18.7, -14.3, -11.4], "ωB97M-V": [-19.5, -15.1, -12.5], "spread": [5.6, 4.5, 4.2]}}}, "inhibitor_on_the_clean_surfaces": {"Ta(110)": {"cell": "1.23 nm², 64 atoms before the gas, 3×3 k-points and 510 eV", "whole_molecule": {"held_by": "1 bond between its N and the face's Ta", "shortest_distances_Å": {"its N to the face's Ta": 2.39}, "its_most_stretched_bond": "Si–N, by 6%", "bader_charge_of_the_bound_molecule_e": -0.13, "binding_energy_eV": {"r²SCAN+rVV10": -1.22, "rev-vdW-DF2": -0.94, "optB88-vdW": -1.03, "spread": "0.28 eV (23%)"}, "vibrations": "calculated", "desorption": {"log10_prefactor_per_second_at_250_C": 18.4, "log10_rate_constant_per_second": {"r²SCAN+rVV10": [4.7, 7.3, 9.1], "rev-vdW-DF2": [7.9, 9.9, 11.3], "optB88-vdW": [6.8, 9.1, 10.5], "spread": [3.2, 2.6, 2.2]}}}, "fastest_reaction_by_r²SCAN+rVV10_at_250_C": {"equation": "SiMe₃(NMe₂) → C₅H₁₄NSi* + H*, by C–H scission", "doubts": ["Some of these results are doubtful; see the notes after them."], "sort": "scission of one of its C–H bonds", "lengths_at_its_top_Å": {"C–H, parting": 1.33}, "bader_charge_of_the_gas's_atoms_at_its_end_e": -1.38, "barrier_eV": {"r²SCAN+rVV10": 0.33, "rev-vdW-DF2": 0.43, "optB88-vdW": 0.53, "spread": "0.20 eV (61%)"}, "top_eV": {"r²SCAN+rVV10": -0.89, "rev-vdW-DF2": -0.52, "optB88-vdW": -0.51, "spread": "0.38 eV (43%)"}, "reaction_energy_eV": {"r²SCAN+rVV10": -2.93, "rev-vdW-DF2": -2.35, "optB88-vdW": -2.31, "spread": "0.62 eV (21%)"}, "vibrations": "calculated", "log10_prefactor_per_second_at_250_C": 11.5, "notes_on_the_results": {"doubts": ["Its reaction energy is that of a lower form of the product, to which no way was calculated."]}}, "log10_rate_of_the_fastest_reaction_per_site_per_second": {"r²SCAN+rVV10": [5.4, 5.3, 5.2], "rev-vdW-DF2": [5.0, 3.9, 3.0], "optB88-vdW": [4.9, 3.8, 2.9], "spread": [0.5, 1.5, 2.3]}, "other_reactions": [{"equation": "SiMe₃(NMe₂) → SiMe₃* + NMe₂*", "doubts": ["Some of these results are doubtful; see the notes after them."], "r²SCAN+rVV10": {"reaction_energy_eV": -2.4}, "notes_on_the_results": {"doubts": ["Its saddle is DFT's version of a proposed path's top, and wasn't joined to the reactants and the product, so a higher one may lie on the way.", "On its path the molecule comes near its periodic image, so the values include that contact."]}}]}, "SiOCH": {"cell": "1.45 nm², 109 atoms before the gas, 1×1 k-points and 540 eV", "whole_molecule": {"held_by": "1 hydrogen bond between its N and the face's H", "shortest_distances_Å": {"its N to the face's H": 1.68}, "bader_charge_of_the_bound_molecule_e": 0.08, "binding_energy_eV": {"r²SCAN+rVV10": -0.84, "rev-vdW-DF2": -0.79, "optB88-vdW": -0.98, "HSE06-D3(BJ)": -0.88, "ωB97M-V": -0.82, "spread": "0.19 eV (23%)"}, "vibrations": "calculated", "desorption": {"log10_prefactor_per_second_at_250_C": 18.2, "log10_rate_constant_per_second": {"r²SCAN+rVV10": [9.3, 11.0, 12.2], "rev-vdW-DF2": [9.9, 11.5, 12.6], "optB88-vdW": [7.6, 9.7, 11.0], "HSE06-D3(BJ)": [8.8, 10.6, 11.8], "ωB97M-V": [9.5, 11.2, 12.3], "spread": [2.3, 1.8, 1.6]}}}, "fastest_reaction_by_r²SCAN+rVV10_at_250_C": {"equation": "O–H* + SiMe₃(NMe₂) → O–SiMe₃* + HNMe₂", "sort": "exchange of its NMe₂ with the face's O–H", "lengths_at_its_top_Å": {"O–H, parting": 1.65, "H–N, forming": 1.05, "Si–O, forming": 2.31}, "barrier_eV": {"r²SCAN+rVV10": 0.56, "rev-vdW-DF2": 0.52, "optB88-vdW": 0.49, "HSE06-D3(BJ)": 0.58, "ωB97M-V": 0.5, "spread": "0.09 eV (16%)"}, "top_eV": {"r²SCAN+rVV10": -0.28, "rev-vdW-DF2": -0.27, "optB88-vdW": -0.49, "HSE06-D3(BJ)": -0.3, "ωB97M-V": -0.32, "spread": "0.22 eV (79%)"}, "reaction_energy_with_the_by_product_in_the_gas_eV": {"r²SCAN+rVV10": -1.0, "rev-vdW-DF2": -0.93, "optB88-vdW": -1.06, "HSE06-D3(BJ)": -1.07, "ωB97M-V": -1.02, "spread": "0.14 eV (14%)"}, "desorption_barrier_of_the_by_product_eV": {"r²SCAN+rVV10": 0.41, "rev-vdW-DF2": 0.4, "optB88-vdW": 0.57, "HSE06-D3(BJ)": 0.46, "ωB97M-V": 0.45, "spread": "0.17 eV (41%)"}, "vibrations": "calculated", "log10_prefactor_per_second_at_250_C": 11.9}, "log10_rate_of_the_fastest_reaction_per_site_per_second": {"r²SCAN+rVV10": [0.6, 0.3, 0.0], "rev-vdW-DF2": [0.5, 0.2, 0.0], "optB88-vdW": [3.0, 2.2, 1.7], "HSE06-D3(BJ)": [0.8, 0.4, 0.2], "ωB97M-V": [1.1, 0.6, 0.4], "spread": [2.5, 2.0, 1.7]}}}, "inhibitor_layers": {"Ta(110)": {"form": "a layer of SiC₅H₁₄N from SiMe₃(NMe₂), held by C–Ta and N–Ta bonds (SiMe₃(NMe₂) → SiC₅H₁₄N* + ½ H₂)", "doubts": ["Some of these results are doubtful; see the notes after them."], "molecules_in_the_cell": 2, "molecules_per_nm2": 1.6, "height_Å": 5.4, "bonds_to_the_face": {"C–Ta": {"for_each_molecule": 3.0, "mean_Å": 2.42}, "N–Ta": {"for_each_molecule": 1.0, "mean_Å": 2.44}}, "share_of_the_face_hidden_from_above": 0.69, "widest_opening_from_above_Å": 3.3, "widest_opening_with_one_missing_Å": 6.7, "energy_of_adding_the_first_eV": {"r²SCAN+rVV10": -1.9, "rev-vdW-DF2": -1.44, "optB88-vdW": -1.39, "spread": "0.51 eV (27%)"}, "loss_by_heat": {"equation": "C₅H₁₄NSi* → CH₂* + C₄H₁₂NSi*", "doubts": ["Only the scission of one of each molecule's Si–C bonds was searched. Its other bonds may part far sooner.", "Some of these results are doubtful; see the notes after them."], "top_eV": {"r²SCAN+rVV10": 0.54, "rev-vdW-DF2": 0.41, "optB88-vdW": 0.36, "spread": "0.18 eV (33%)"}, "reaction_energy_eV": {"r²SCAN+rVV10": -0.89, "rev-vdW-DF2": -0.81, "optB88-vdW": -0.77, "spread": "0.12 eV (13%)"}, "vibrations": "estimated", "log10_rate_of_crossing_its_top_per_molecule_per_second": {"r²SCAN+rVV10": [7.1, 8.3, 9.2], "rev-vdW-DF2": [8.7, 9.6, 10.2], "optB88-vdW": [9.3, 10.1, 10.6], "spread": [2.2, 1.8, 1.4]}, "notes_on_the_results": {"doubts": ["Its top has no imaginary vibration among the atoms that were moved, so it's very flat, or needs more of the face to move.", "In C₅H₁₄NSi* → CH₂* + C₄H₁₂NSi* nothing was followed to the gas. Its products lie where the path ended, which may be far above their lowest places. So the molecule may decompose nearly as fast as it crosses that top."]}}, "notes_on_the_results": {"doubts": ["The program warned of the cell with 3 molecules (density in vacuum)."]}}, "SiOCH": {"form": "a layer of SiC₃H₉ from SiMe₃(NMe₂), held by Si–O bonds, in place of some of the face's H (SiMe₃(NMe₂) + H* → SiC₃H₉* + C₂H₇N)", "doubts": ["Some of these results are doubtful; see the notes after them."], "molecules_in_the_cell": 1, "molecules_per_nm2": 0.7, "height_Å": 3.1, "bonds_to_the_face": {"Si–O": {"for_each_molecule": 1.0, "mean_Å": 1.65}}, "share_of_the_face_hidden_from_above": 0.2, "widest_opening_from_above_Å": 10.4, "face's_protons_left_in_the_cell": {"O–H": 1}, "energy_of_adding_the_first_eV": {"r²SCAN+rVV10": -1.0, "rev-vdW-DF2": -0.94, "optB88-vdW": -1.09, "HSE06-D3(BJ)": -1.1, "ωB97M-V": -1.03, "spread": "0.16 eV (16%)"}, "loss_by_H₂": {"equation": "C₃H₉Si* + H₂ → C₃H₁₀Si + H*", "top_eV": {"r²SCAN+rVV10": 2.55, "rev-vdW-DF2": 2.48, "optB88-vdW": 2.53, "HSE06-D3(BJ)": 2.57, "ωB97M-V": 2.67, "spread": "0.19 eV (7%)"}, "reaction_energy_with_the_by_product_in_the_gas_eV": {"r²SCAN+rVV10": 1.37, "rev-vdW-DF2": 1.31, "optB88-vdW": 1.5, "HSE06-D3(BJ)": 1.38, "ωB97M-V": 1.38, "spread": "0.19 eV (14%)"}, "vibrations": "calculated", "log10_rate_per_molecule_per_second": {"r²SCAN+rVV10": [-27.3, -21.4, -17.4], "rev-vdW-DF2": [-26.5, -20.7, -16.8], "optB88-vdW": [-27.1, -21.2, -17.2], "HSE06-D3(BJ)": [-27.5, -21.5, -17.5], "ωB97M-V": [-28.8, -22.6, -18.4], "spread": [2.3, 1.9, 1.6]}}, "notes_on_the_results": {"doubts": ["The layer that we call full hides 20% of the face, not counting the face's own groups, and has an opening 10.4 Å wide. One more molecule can be added, and only our criterion on its energy stops the layer there."]}}}, "precursor_on_a_full_layer": {"Ta(110)": {"note": "These take the layer as given, though r²SCAN+rVV10 doesn't show it to stay at 150 or 250 or 350 °C.", "cell": "1.23 nm², with 106 atoms in the slab and its layer, 3×3 k-points and a cutoff of 510 eV", "doubts": ["Some of these results are doubtful; see the notes after them."], "whole_molecule": {"held_by": "bonding of its Ru to the face's Ta, bonding of its C to the face's Ta and bonding of its H to the face's Ta", "shortest_distances_Å": {"its C to the face's Ta": 2.09, "its Ru to the face's Ta": 2.46}, "height_of_its_Ru_above_the_undisturbed_layer's_highest_heavy_atom_Å": -2.6, "bader_charge_of_the_bound_molecule_e": -3.85, "binding_energy_eV": {"r²SCAN+rVV10": -2.22, "rev-vdW-DF2": -1.61, "optB88-vdW": -1.76, "spread": "0.61 eV (27%)"}, "vibrations": "estimated", "desorption": {"log10_prefactor_per_second_at_250_C": 20.6, "log10_rate_constant_per_second": {"r²SCAN+rVV10": [-4.8, 0.1, 3.3], "rev-vdW-DF2": [2.4, 5.9, 8.3], "optB88-vdW": [0.7, 4.5, 7.1], "spread": [7.2, 5.8, 5.0]}}}, "reactions": "No further reaction was searched, since in the learned potential the precursor reacts freely with the face itself. The products of scission of its Ru–EtCp bond didn't keep their bonds as DFT relaxed them.", "notes_on_the_results": {"doubts": ["It counts as whole here, but has taken so much charge from the surface that it has all but reacted.", "The search moved inhibitors by up to 1.9 Å across the face, and the energies include that. No barrier to those moves was calculated, so the layer may block more than this shows."]}}, "SiOCH": {"cell": "1.45 nm², with 121 atoms in the slab and its layer, 1×1 k-points and a cutoff of 540 eV", "whole_molecule": {"held_by": "no bond or hydrogen bond, going by distances", "shortest_distances_Å": {"its C to the face's H": 2.61}, "height_of_its_Ru_above_the_undisturbed_layer's_highest_heavy_atom_Å": 0.3, "bader_charge_of_the_bound_molecule_e": 0.01, "binding_energy_eV": {"r²SCAN+rVV10": -0.72, "rev-vdW-DF2": -0.67, "optB88-vdW": -0.98, "HSE06-D3(BJ)": -0.82, "ωB97M-V": -0.82, "spread": "0.31 eV (43%)"}, "vibrations": "estimated", "desorption": {"log10_prefactor_per_second_at_250_C": 18.2, "log10_rate_constant_per_second": {"r²SCAN+rVV10": [10.9, 12.4, "at once"], "rev-vdW-DF2": [11.6, 12.9, "at once"], "optB88-vdW": [7.9, 9.9, 11.2], "HSE06-D3(BJ)": [9.7, 11.4, 12.5], "ωB97M-V": [9.7, 11.4, 12.5], "spread": [3.7, 3.0, null]}}}, "fastest_reaction_by_r²SCAN+rVV10_at_250_C": {"equation": "O–H* + Ru(EtCp)₂ → O–Ru(EtCp)* + EtCpH", "sort": "exchange of its EtCp with the face's O–H", "lengths_at_its_top_Å": {"O–H, parting": 1.26, "H–C, forming": 1.35, "Ru–O, forming": 2.14}, "barrier_eV": {"r²SCAN+rVV10": 2.51, "rev-vdW-DF2": 2.48, "optB88-vdW": 2.36, "HSE06-D3(BJ)": 2.73, "ωB97M-V": 2.84, "spread": "0.48 eV (19%)"}, "top_eV": {"r²SCAN+rVV10": 1.79, "rev-vdW-DF2": 1.81, "optB88-vdW": 1.38, "HSE06-D3(BJ)": 1.9, "ωB97M-V": 2.01, "spread": "0.63 eV (35%)"}, "reaction_energy_with_the_by_product_in_the_gas_eV": {"r²SCAN+rVV10": 2.46, "rev-vdW-DF2": 2.47, "optB88-vdW": 2.09, "HSE06-D3(BJ)": 2.47, "ωB97M-V": 2.47, "spread": "0.38 eV (15%)"}, "desorption_barrier_of_the_by_product_eV": {"r²SCAN+rVV10": 1.43, "rev-vdW-DF2": 1.43, "optB88-vdW": 1.5, "HSE06-D3(BJ)": 1.28, "ωB97M-V": 1.28, "spread": "0.22 eV (15%)"}, "vibrations": "estimated", "log10_prefactor_per_second_at_250_C": 12.8}, "log10_rate_of_the_fastest_reaction_per_site_per_second": {"r²SCAN+rVV10": [-24.7, -19.2, -15.8], "rev-vdW-DF2": [-24.7, -19.3, -16.0], "optB88-vdW": [-20.2, -15.6, -12.7], "HSE06-D3(BJ)": [-24.8, -19.7, -16.6], "ωB97M-V": [-25.2, -20.5, -17.4], "spread": [5.0, 4.9, 4.7]}}}, "precursor_on_a_layer_with_one_molecule_missing": {"Ta(110)": {"note": "These take the layer as given, though r²SCAN+rVV10 doesn't show it to stay at 150 or 250 or 350 °C.", "cell": "1.23 nm², with 85 atoms in the slab and its layer, 3×3 k-points and a cutoff of 510 eV", "doubts": ["Some of these results are doubtful; see the notes after them."], "not_searched": ["No further reaction was searched, since in the learned potential the precursor reacts freely with the face itself."], "whole_molecule": {"held_by": "bonding of its Ru to the face's Ta, bonding of its C to the face's Ta and bonding of its H to the face's Ta", "shortest_distances_Å": {"its C to the face's Ta": 2.08, "its Ru to the face's Ta": 2.47}, "height_of_its_Ru_above_the_undisturbed_layer's_highest_heavy_atom_Å": -2.3, "bader_charge_of_the_bound_molecule_e": -3.71, "binding_energy_eV": {"r²SCAN+rVV10": -3.43, "rev-vdW-DF2": -2.73, "optB88-vdW": -2.71, "spread": "0.72 eV (21%)"}, "vibrations": "estimated", "desorption": {"log10_prefactor_per_second_at_250_C": 19.5, "log10_rate_constant_per_second": {"r²SCAN+rVV10": [-20.9, -13.1, -7.9], "rev-vdW-DF2": [-12.6, -6.4, -2.3], "optB88-vdW": [-12.4, -6.3, -2.2], "spread": [8.5, 6.8, 5.7]}}}, "fastest_reaction_by_r²SCAN+rVV10_at_250_C": {"equation": "Ru(EtCp)₂ → Ru(EtCp)* + EtCp*", "doubts": ["Some of these results are doubtful; see the notes after them."], "sort": "scission of its Ru–EtCp bond", "lengths_at_its_top_Å": {"Ru–C, parting": 3.02}, "barrier_eV": {"r²SCAN+rVV10": 0.04, "rev-vdW-DF2": -0.1, "optB88-vdW": -0.26, "spread": "0.30 eV"}, "top_eV": {"r²SCAN+rVV10": -3.38, "rev-vdW-DF2": -2.83, "optB88-vdW": -2.98, "spread": "0.55 eV (16%)"}, "reaction_energy_eV": {"r²SCAN+rVV10": -4.38, "rev-vdW-DF2": -3.66, "optB88-vdW": -3.74, "spread": "0.72 eV (16%)"}, "vibrations": "estimated", "notes_on_the_results": {"doubts": ["Its saddle wasn't followed down to the reactants and the products."]}}, "log10_rate_of_the_fastest_reaction_per_site_per_second": {"r²SCAN+rVV10": [4.2, 4.1, 4.1], "rev-vdW-DF2": [4.2, 4.1, 4.1], "optB88-vdW": [4.2, 4.1, 4.1], "spread": [0.0, 0.0, 0.0]}, "notes_on_the_results": {"doubts": ["It counts as whole here, but has taken so much charge from the surface that it has all but reacted."]}}, "SiOCH": "The cell holds one molecule, so this is the clean surface."}, "comparison": {"about": "These are calculated steps on ideal slabs, and no forecast of whether or where a film grows, even where the methods agree. A rule that we built on such steps called 22 of 50 published cases of selective deposition rightly (44%), where always saying “no selectivity” gets 25. What follows comes from the same states as the rates above. The precursor's uptake is how often an empty site gains it for at least a second. Where the bound molecule stays that long, every collision is assumed to count, less any that a calculated saddle before that state turns back. Otherwise it's the collisions times the chance of its likeliest reaction that leaves its central atom there. It has a range where a product can fall back or carry that atom off, or where the whole molecule, if it ignored its neighbours, would fill most sites but leaves within a second, as the further step that uses that state up takes a second or no time. Where r²SCAN+rVV10 has a by-product leave within that second, its calculated exit is the further step, and gives no range. By our own criterion the inhibitor stays where a lone molecule takes the layer's form within 100 s at 100 Pa, and then can't return to the gas within a second. A form that loses an H to a metal, or an acidic one to a bare metallic nitride's N or a metal's adsorbed O (whose hop to the metal is assumed), stays instead unless it's over 0.2 eV uphill in free energy, with that H adsorbed or gone as H₂ at 0.1 Pa, and always where we lack the H's energy. The layer is then taken to be complete, unless heat removes one of its molecules, or takes one over the top of a scission on a metal (other than a β hydrogen's), within a second, which may only thin it, and the precursor then has no rate. Nor has it where a form that wouldn't last crosses such a top, or loses one of two fragments other than H, sooner than it returns to the gas. Otherwise, where no form stays the surface is taken to be clean, though a few molecules may still break there, and where only another form does, whose layer wasn't calculated, the precursor has no rate. A layer is full by our own cut-off on what a further molecule gains, and a missing molecule's site is as it was before the inhibitor came. Further bonds, cross-links and reactions of a molecule's leftover ligands are left out, and only a few sorts of loss were searched. A form that has given off a by-product is assumed not to return, though on a hydroxylated oxide it might, by taking a neighbouring OH's proton.", "the_inhibitor's_fate": {"Ta(110)": {"note": "These leave out a possible way of decomposing, which wasn't searched.", "r²SCAN+rVV10": ["thins or decomposes", "thins or decomposes", "thins or decomposes"], "rev-vdW-DF2": ["thins or decomposes", "thins or decomposes", "thins or decomposes"], "optB88-vdW": ["thins or decomposes", "thins or decomposes", "thins or decomposes"]}, "SiOCH": {"note": "These leave out its decomposition, which has no calculated rate.", "r²SCAN+rVV10": ["stays", "stays", "stays"], "rev-vdW-DF2": ["stays", "stays", "stays"], "optB88-vdW": ["stays", "stays", "stays"], "HSE06-D3(BJ)": ["stays", "stays", "stays"], "ωB97M-V": ["stays", "stays", "stays"]}}, "log10_of_the_precursor's_uptake_on_Ta(110)_over_that_on_SiOCH": {"without the inhibitor": {"r²SCAN+rVV10": ["18.8 to 22.8", 18.6, 15.6], "rev-vdW-DF2": ["19.1 to 22.0", 17.8, 15.0], "optB88-vdW": ["14.4 to 18.1", 14.7, 12.4], "spread": [4.7, 3.9, 3.2]}}, "at_250_C": {"the inhibitor": "By r²SCAN+rVV10, on Ta(110) the inhibitor thins or decomposes, and on SiOCH it stays. On Ta(110) heat breaks up a better-held molecule of the layer in very roughly 10^-8 s (C₅H₁₄NSi* → CH₂* + C₄H₁₂NSi*, -0.9 eV), though its fragments may rejoin. What that leaves can differ from the calculated gap. On SiOCH one more molecule would still lower the free energy, by about 0.4 eV, so a real layer may be denser, and may block better. On SiOCH the layer that we call full hides only 20% of the face, not counting any groups of the face's own. On SiOCH no rate is given for the layer's loss by heat.", "without the inhibitor": "By r²SCAN+rVV10, on Ta(110) the precursor binds by 4.7 eV and stays, and is assumed to be taken up at every collision, which is an upper limit, as any barrier on its way in is left out. On Ta(110) its bound state already has a bond far longer than in the gas, and so is partly reacted. On SiOCH the precursor is taken up by reacting (O–H* + Ru(EtCp)₂ → O–Ru(EtCp)* + EtCpH), at under 10^-10 s⁻¹. On SiOCH part of that reaction's way has no calculated top, so the rate may be too high. Its calculated uptake is at least tenfold faster on Ta(110) by all 3 methods."}}, "run_times": {"about": "Measured hours of all the calculations that this pair draws on, most of which other records share. A card is a GPU.", "programs": ["dft", "dft", "PET-MAD-S 1.6.0", "dft-python", "simple-dftd3 1.7"], "r²SCAN+rVV10": {"core_hours": 2907.16, "card_hours": 0.04}, "rev-vdW-DF2": {"core_hours": 191.63}, "optB88-vdW": {"core_hours": 237.26}, "HSE06-D3(BJ)": {"core_hours": 0.42, "card_hours": 0.15}, "ωB97M-V": {"core_hours": 1.03, "card_hours": 0.32}, "searches, and other runs": {"core_hours": 607.76, "card_hours": 0.15}}}